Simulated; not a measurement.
{"formula": "Sn5Te4S", "space_group": "I4/mmm", "property": "Bader charges", "method": {"name": "r²SCAN+rVV10, with Bader's analysis of the density", "program": "our DFT code", "known_error": "In our tests on over 100 crystals, our DFT code's and VASP's mean charges of an element differed by 0.01 e in the median, and by about 0.3 e at most, in perchlorates, where our DFT code's match a calculation with all the electrons."}, "notes": ["Sites are numbered by element in the order of the structure's list, and are given only where an element's atoms differ by 0.05 e or more.", "A Bader charge is not an oxidation state: in a salt it's usually smaller, and in an alloy it also counts how the atoms share the space.", "Our own script averages the atoms' charges, and gives any maximum of the density on a bond between two like atoms of a non-metal or metalloid to those atoms.", "Electrons between the atoms, as in an electride, count as an atom's unless the density has a maximum there.", "The values leave out spin–orbit coupling."], "caution": "The crystal's structure or ground state is in some doubt; see the notes after the results.", "structure": {"cell": {"a": 4.416, "c": 31.101}, "sites": [["Sn", "2a", 0, 0, 0], ["Sn", "4e", 0, 0, 0.2016], ["Sn", "4e", 0, 0, 0.408], ["Te", "4e", 0, 0, 0.0995], ["Te", "4e", 0, 0, 0.3021], ["S", "2b", 0, 0, 0.5]], "relaxed_in": "r²SCAN+rVV10", "starting_structure": "a calculated one from the Alexandria database"}, "values": {"mean_charges_e": {"Sn": 0.75, "Te": -0.68, "S": -1.03}, "charges_of_unlike_sites_e": {"Sn1": 0.89, "Sn2": 0.68, "Sn3": 0.75}, "mean_basin_volumes_Å3": {"Sn": 25.3, "Te": 36.7, "S": 29.9}}, "ground_state": {"method": "r²SCAN+rVV10", "program": "our DFT code", "energy_above_hull_meV_per_atom": 56, "magnetic_order": "none"}, "notes_on_the_results": {"notes": ["The remaining notes are on the crystal's structure and ground state.", "The ground state's bands, in r²SCAN+rVV10, touch or overlap only slightly, and that functional can close a real gap."]}, "run_times": {"this_property": ["Our DFT code, r²SCAN+rVV10 single point with Bader charges (10 atoms, 288 k-points): 59 s on 4 vCPUs (Intel Xeon)."]}}